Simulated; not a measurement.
{"fragment": "HCOOH", "formula": "CH2O2", "face": "Rh(111)", "about": "Part of a network of reactions for the thermal atomic layer deposition of Rh on itself. The slab was cut from the crystal at rev-vdW-DF2's lattice (a = 3.811 Å), and is 6.6 Å thick, with its lowest 50% of atoms held. In rev-vdW-DF2's tests of this slab with Cl, CO and an adatom, a finer k-mesh than the energies' moved an energy of adsorption by up to 0.01 eV (0.6%), a wider cell (where the site was the same) by 0.04 eV (2.1%), and more held layers by 0.06 eV (3.0%), where the percentages are of those energies' mean size. The clean slab has no moment in rev-vdW-DF2, but r²SCAN+rVV10 has a magnetic state that is 3 meV an atom lower, which isn't used.", "method": "Plane-wave PAW DFT. rev-vdW-DF2 made the structures and vibrations, from starts that learned potentials proposed, and r²SCAN+rVV10, optB88-vdW and RPBE are single points on those structures. optB88-vdW is close kin to rev-vdW-DF2, so their agreement shows little, and RPBE has no dispersion, so it binds large fragments too weakly. A star marks what is adsorbed. Each fragment is alone in its cell on a clean face, where a film that grows is crowded and rough. Energies are electronic, with no zero-point energy unless they say so. The slab is Rh64, with its lowest 32 atoms held, in a cell of 1.01 nm² by 25 Å, with a dipole correction. Its k-mesh is 2×2 shifted for structures and 3×3 shifted for energies, which are extrapolated from a Gaussian smearing of 0.2 eV. Each energy had a search for lower electronic states. rev-vdW-DF2's also tested for a magnet, and the other methods have spin only where it found one. Free molecules and solids were relaxed in rev-vdW-DF2 too, in cells and meshes of their own, and each method has one cutoff for them and the slab. Atoms count as bonded within 1.22 times the sum of their covalent radii plus 0.1 Å, and hollows of different stacking aren't told apart. Wavenumbers are with the slab held still, so by the reduced mass the stretch of a bond to one of its atoms is too low, by up to about half where that atom is much the lighter.", "search": "The learned potential PET-MAD relaxed 112 starts, which were made by docking it at random sites. It then tried 64 changes to the lowest. Another learned potential relaxed 144 more starts. DFT relaxed 5 of the proposed structures.", "known_errors": ["Against 9 binding energies of H, O and small molecules on Ru, Rh and Ir, derived from measurements, the mean absolute error was 0.33 eV (29% of the mean size) in rev-vdW-DF2, 0.49 (43%) in r²SCAN+rVV10, 0.33 (29%) in optB88-vdW and 0.29 (25%) in RPBE. In rev-vdW-DF2, all of them were too strong. RPBE's error is mostly that of NH₃ and two alkanes, which it binds too weakly or not at all. In rev-vdW-DF2, 7 differences between them of over 0.2 eV (0.61 on average) were 25% off, and 100% had the right sign. So rev-vdW-DF2 missed our pass mark (0.2 eV and 25%, with differences under 50% off and 85% right in sign). Trends between faces are barely tested. No measured case had a halogen, a precursor or a large ligand, or was on Mo or a compound.", "A random 75 early fragments were searched again, about three times as hard and from another seed. In rev-vdW-DF2 that found a state over 0.1 eV lower (3% of a mean formation energy) in 6 of them, by at most 0.8 eV. The larger ones among them had had about 50 to 65 starts on PET-MAD, where later ones have 112."], "first_starts_that_became_something_else_on_PET-MAD": {"COOH* + H*": 22}, "adsorption_energy_eV": {"reaction": "HCOOH(g) → HCOOH*", "rev-vdW-DF2": -0.74, "r²SCAN+rVV10": -0.93, "optB88-vdW": -0.77, "RPBE": -0.09, "range": "0.84 eV, 133% of their mean size (0.19 eV without RPBE)", "signs": "agree"}, "formation_energy_eV": {"reaction": "2 H2O(g) + CH4(g) → HCOOH* + 3 H2(g)", "rev-vdW-DF2": 1.23, "r²SCAN+rVV10": 1.32, "optB88-vdW": 1.13, "RPBE": 2.05, "range": "0.92 eV, 64% of their mean size (0.19 eV without RPBE)", "signs": "agree"}, "desorption": {"about": "Whole, by detailed balance with an ideal gas, assuming that every collision sticks with no barrier, on 15 sites a nm². It may react sooner. The adsorbate's atoms vibrate harmonically on a rigid slab, with imaginary modes and those under 50 cm⁻¹ raised to that, which understates the entropy of what is loosely bound.", "°C": [200, 300, 400], "rev-vdW-DF2_zero_point_change_on_adsorbing_eV": 0.01, "free_energy_of_adsorption_at_10_Pa_eV": {"rev-vdW-DF2": [0.46, 0.7, 0.94], "r²SCAN+rVV10": [0.26, 0.51, 0.75], "optB88-vdW": [0.42, 0.67, 0.91]}, "log10_rate_constant_per_s": {"rev-vdW-DF2": [9.0, 10.2, 11.1], "r²SCAN+rVV10": [6.9, 8.5, 9.6], "optB88-vdW": [8.6, 9.9, 10.8], "range": [2.1, 1.7, 1.5]}, "unbound_at_this_structure_or_too_weakly_bound_for_a_rate_in": ["RPBE"]}, "in_rev-vdW-DF2": {"bonded": "O to 1 Rh", "bonds_to_the_slab_Å": {"O1–Rh(s)": [2.15]}, "own_bonds_Å": {"O1–C2": 1.24, "C2–H3": 1.1, "C2–O4": 1.31, "O4–H5": 1.02}, "bader_charge_e": -0.02, "bader_charges_e": {"O1": -1.11, "C2": 1.57, "H3": 0.1, "O4": -1.1, "H5": 0.52}, "work_function_eV": {"clean": 5.43, "with_it": 4.78}, "d_band_centre_of_the_bonded_atoms_when_clean_eV": -1.77, "largest_move_of_a_slab_atom_Å": 0.11, "wavenumbers_cm-1": "56 66 85 147 253 261 654 692 974 1147 1293 1350 1599 2763 3004", "poses_and_their_eV_above_it_on_the_structures_mesh": [["O to 1 Rh", 0.0], ["O to 1 Rh", 0.25], ["O to 1 Rh (×2); C to 1 Rh", 0.27], ["O to 2 Rh; C to 1 Rh", 0.28]], "structure_Å": "O1 0.00 0.00 2.24; C2 -0.74 0.42 3.14; H3 -0.47 0.26 4.19; O4 -1.87 1.07 3.00; H5 -2.08 1.19 2.01; Rh(s) -0.22 0.13 0.11"}, "doubts": ["Some of these results are doubtful; see the notes after them."], "notes_on_the_results": {"doubts": ["In DFT 1 of its 5 starts didn't stay whole, and the lowest of those became COOH* + H*, so this minimum may be a high and short-lived one, whose energy is no guide to how strongly the face binds it."]}, "run_times": ["a search for a fragment's poses with the learned potential PET-MAD (69 atoms): 564 s on 16 vCPUs (AMD EPYC).", "relaxations with a learned potential, and not DFT (69 atoms): 30 s on one shared H100.", "rev-vdW-DF2 relaxation of a slab, 6 runs (64 to 69 atoms): 27 to 215 s each on 16 vCPUs (AMD EPYC).", "rev-vdW-DF2 single point on a slab, with a search for lower electronic states, 3 runs (64 to 69 atoms): 18 to 403 s each on 16 vCPUs (AMD EPYC).", "r²SCAN+rVV10 single point on a slab, with a search for lower electronic states, 2 runs (64 to 69 atoms): 101 to 188 s each on 16 vCPUs (AMD EPYC).", "optB88-vdW single point on a slab, with a search for lower electronic states, 2 runs (64 to 69 atoms): 40 to 69 s each on 16 vCPUs (AMD EPYC).", "RPBE single point on a slab, with a search for lower electronic states, 2 runs (64 to 69 atoms): 29 to 66 s each on 16 vCPUs (AMD EPYC).", "rev-vdW-DF2 force constants of an adsorbate by finite differences in the DFT code (69 atoms): 486 s on 16 vCPUs (AMD EPYC)."]}